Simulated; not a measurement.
{"formula": "Be5Te3Se2", "space_group": "I-4m2", "property": "lattice thermal conductivity", "of": {"temperature_K": 300}, "method": {"name": "the phonons' Boltzmann equation with three-phonon, four-phonon and isotope scattering, and wave-like tunnelling between branches, on forces from r²SCAN", "program": "Our DFT code, phono3py 4.13 and FourPhonon 1.3, with our own scripts for the force constants", "known_error": "In our test of r²SCAN near 300 K on 44 crystals that are bonded in three dimensions, it lay typically 13% above single crystals' measured values and 50% above polycrystals', and one in ten was off by a factor of 2."}, "notes": ["Te and Se are ordered here on sites with like surroundings, over which a real sample may mix them at random. The conductivity is the ordered model's. Scattering by disorder is left out, so the disordered alloy's may be several times lower, above all where it mixes unlike masses.", "The conductivity is a mean over directions, for the perfect lattice as it is at 0 K, whether or not that survives to this temperature.", "The force constants were fitted to the forces in 128 randomly displaced supercells, with Born charges found by perturbation theory in our DFT code with r²SCAN.", "The strongest bonds set the cubic forces' share, which says little of a loosely held atom.", "The carriers' medians are weighted by the heat that each mode carries, and that of the free path needn't be the product of the other two. These medians follow whichever modes still carry the heat, so more scattering can raise them.", "Branches are counted from the lowest at each wavevector.", "The phonons' mesh has 1,014 wavevectors, and a listed mode's share of the heat is that of all its equivalent wavevectors together. The modes nearest Γ also stand for the longer waves that the mesh misses, so their shares, and those of the lowest frequencies, depend on the mesh.", "The grains' walls are taken to scatter every phonon. The values by axis within one grain have the bulk crystal's tunnelling.", "An element's sites are numbered in the order in which the structure lists them.", "Wavevectors q are in the reciprocal axes of the conventional cell.", "The values leave out spin–orbit coupling.", "The remaining notes are on the crystal's structure and ground state.", "The gap in r²SCAN is typically 20 to 30% too narrow, by our tests.", "With spin–orbit coupling a gap in r²SCAN is usually too narrow, so it needn't be nearer the real one than the gap without."], "structure": {"cell": {"a": 3.871, "c": 27.197}, "sites": [["Be", "2a", 0, 0, 0], ["Be", "4e", 0, 0, 0.1968], ["Be", "4e", 0, 0, 0.4098], ["Te", "2c", 0, 0.5, 0.25], ["Te", "4f", 0, 0.5, 0.6437], ["Se", "4f", 0, 0.5, 0.0451]], "relaxed_in": "r²SCAN", "starting_structure": "a calculated one, made by putting other elements into a structure from the Materials Project or the Crystallography Open Database and relaxing it with the learned potential PET-OMat"}, "values": {"conductivity_W_per_m_K": 35, "conductivity_by_axis_W_per_m_K": {"a": 42, "b": 42, "c": 22}, "isotopically_pure_conductivity_W_per_m_K": 48, "conductivity_in_100_nm_grains_W_per_m_K": 15, "conductivity_by_axis_within_one_100_nm_grain_W_per_m_K": {"a": 18, "b": 18, "c": 7.9}, "frequency_below_which_heat_is_carried_in_100_nm_grains_cm-1": {"50%": 95, "90%": 148}, "percent_of_heat_by_the_lowest_three_branches_in_100_nm_grains": 35, "lattice_thermal_diffusivity_mm2_per_s": 21, "isochoric_heat_capacity_MJ_per_m3_K": 1.67, "heat_carriers": {"median_free_path_nm": 120, "median_speed_km_per_s": 2.3, "median_lifetime_ps": 51, "percent_of_heat_capacity_that_carries_half_the_heat": 4.2}, "frequency_below_which_heat_is_carried_cm-1": {"50%": 76, "90%": 136}, "percent_of_heat_by_frequency_cm-1": {"0 to 20": 6, "20 to 40": 15, "40 to 60": 14, "60 to 80": 18, "80 to 100": 17, "100 to 120": 12, "120 to 140": 9, "140 to 160": 5, "over 160": 3}, "percent_of_heat_by_branch": {"1": 22, "2": 15, "3": 16, "4": 7, "5": 8, "6": 5, "7 to 30": 26}, "modes_that_carry_the_most_heat": [{"branch": 1, "at": "q = (1/13, 0, 0)", "equivalent_wavevectors": 4, "frequency_cm-1": 18, "speed_km_per_s": 2.6, "lifetime_ps": 850, "percent_of_heat": 2.8}, {"branch": 1, "at": "q = (1/13, 0, 1/3)", "equivalent_wavevectors": 8, "frequency_cm-1": 22, "speed_km_per_s": 2.8, "lifetime_ps": 350, "percent_of_heat": 2.2}, {"branch": 3, "at": "q = (1/13, 0, 0)", "equivalent_wavevectors": 4, "frequency_cm-1": 35, "speed_km_per_s": 5.1, "lifetime_ps": 150, "percent_of_heat": 2.0}, {"branch": 3, "at": "q = (0, 0, 1/3)", "equivalent_wavevectors": 2, "frequency_cm-1": 20, "speed_km_per_s": 4.8, "lifetime_ps": 690, "percent_of_heat": 1.9}, {"branch": 2, "at": "q = (1/13, 0, 1/3)", "equivalent_wavevectors": 8, "frequency_cm-1": 23, "speed_km_per_s": 3.0, "lifetime_ps": 280, "percent_of_heat": 1.9}, {"branch": 3, "at": "q = (1/13, 0, 1/3)", "equivalent_wavevectors": 8, "frequency_cm-1": 43, "speed_km_per_s": 5.3, "lifetime_ps": 73, "percent_of_heat": 1.6}, {"branch": 1, "at": "q = (1/13, 1/13, 1/3)", "equivalent_wavevectors": 8, "frequency_cm-1": 30, "speed_km_per_s": 3.2, "lifetime_ps": 220, "percent_of_heat": 1.5}, {"branch": 3, "at": "q = (1/13, 1/13, 1/3)", "equivalent_wavevectors": 8, "frequency_cm-1": 51, "speed_km_per_s": 4.5, "lifetime_ps": 98, "percent_of_heat": 1.3}], "heat_capacity_weighted_anharmonic_linewidth_percent_of_frequency": 0.37, "cubic_forces_at_classical_thermal_displacements_percent_of_harmonic": 16, "four_phonon_percent_of_heat_carrying_phonons_scattering": 6, "tunnelling_percent_of_conductivity": 0}, "ground_state": {"method": "r²SCAN", "program": "our DFT code", "energy_above_hull_meV_per_atom": 34, "magnetic_order": "none"}, "repeats": [{"of": "the phonons' Boltzmann equation", "report": ["Lattice thermal conductivity at 300 K: 36.7 W/(m K), as a mean over directions. phono3py solved the phonons' Boltzmann equation with three-phonon and isotope scattering, and FourPhonon's rates of four-phonon scattering. The force constants were fitted to the forces of VASP's r²SCAN in 128 randomly displaced supercells, with Born charges found by perturbation theory in our DFT code with r²SCAN. VASP repeated the displaced supercells, on our DFT code's structure, and its restoring forces differ by 0.9%. The whole fit was made again, to its forces alone.", "It is 43.5 in the plane of a and b, and 23.1 along c.", "The heat capacity is 1.67 MJ/(m³ K). In displacements as large as classical thermal motion's, the cubic forces are 16% of the harmonic ones. The strongest bonds set that figure, which says little of a loosely held atom. Over all the modes, most of which carry little heat, the phonons' widths are on average 0.3% of their frequencies. Four-phonon collisions make 6% of the scattering of those that carry the heat.", "Half of the heat is carried by phonons below 76 cm⁻¹, and nine tenths below 136, in a spectrum that reaches 563 and whose widest gap runs from 196 to 378. Half is carried by free paths of over 120 nm, in modes that hold 4.2% of the heat capacity. Half is carried by phonons that are faster than 2.3 km/s, and half by those that live longer than 53 ps. These medians follow whichever modes still carry the heat, so more scattering can raise them.", "It would be 8% higher without four-phonon scattering, 38% higher with one isotope of each element, and 5% lower by relaxation times, which treat every collision as resisting the flow. Tunnelling between modes gives under 0.5% of it. Our own correction for the longest sound waves, which phono3py's mesh samples poorly, gives 7% of it. In grains of 100 nm, whose walls scatter every phonon, it is 15.3 W/(m K), or 42% as much.", "Any Born charges are our DFT code's, and the same programs solved the Boltzmann equation for both."], "run_times": {"this_calculation": ["phono3py and FourPhonon, phonon Boltzmann transport with three-phonon scattering and randomly sampled four-phonon processes, after a fit of force constants to given forces (10 atoms, 1,014 three-phonon q-points): 5.4 min on 16 vCPUs (AMD EPYC)."]}}], "notes_on_the_results": {"notes": ["The conductivity would be 8% higher without four-phonon scattering, and 5% lower in the relaxation-time approximation.", "Our own correction for the longest sound waves, which phono3py's mesh samples poorly, gives 7% of the conductivity.", "By the fitted force constants, the lowest optical mode at Γ is 72 cm⁻¹, moving the atoms mostly perpendicular to c, with 86% of its kinetic energy on Te (85% on Te2); and the lowest mode of the waves that double the cell, at the zone-boundary point q = (0, 0, 1), is 40 cm⁻¹, moving the atoms mostly perpendicular to c, with 90% of its kinetic energy on Te (48% on Te2 and 41% on Te1). Under 40 cm⁻¹ the fit can be off by tens of cm⁻¹, and can hide a weak instability.", "A separate calculation of its harmonic spectrum, by frozen waves, found no imaginary mode at its own wavevectors."]}, "run_times": {"this_property": ["Our DFT code, r²SCAN single point, 102 runs: from 9 s (30 atoms, 20 k-points) to 24 s (50 atoms, 2×2×2 k-mesh) on 16 vCPUs, summing to 23 min.", "Our DFT code, r²SCAN single point, 30 runs: from 17 s (30 atoms, 12 k-points) to 33 s (50 atoms, 5 k-points) on 4 vCPUs (AMD EPYC), summing to 12 min.", "Our DFT code, r²SCAN DFPT permittivity and Born charges with their ground state (10 atoms, 81 k-points, further k-points of its own for the field's response): 16 s on 16 vCPUs (AMD EPYC).", "phono3py and FourPhonon, phonon Boltzmann transport with three-phonon scattering and randomly sampled four-phonon processes, after a fit of force constants to given forces (10 atoms, 1,014 three-phonon q-points): 5.6 min on 16 vCPUs (AMD EPYC)."]}}